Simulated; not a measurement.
{"formula": "Ni2SeS", "space_group": "I-42d", "property": "band gap", "method": {"name": "HSE06, without phonons or spin–orbit coupling", "program": "dft", "known_error": "In our tests HSE06 left no gap in two magnets that are measured to have one of about 1 eV or more."}, "notes": ["The calculation keeps the crystal's symmetry, so it could miss a gap that needs orbitals or charges to order, or atoms to pair."], "caution": "Some of these results are doubtful; see the notes after them.", "values": {"band_gap_eV": 0.0, "sizes_of_the_largest_moments_within_atomic_spheres_μB": {"Ni": 1.44, "Se": 0.21, "S": 0.17}}, "structure": {"cell": {"a": 5.107, "c": 10.4}, "sites": [["Ni", "8d", 0.2769, 0.25, 0.125], ["Se", "4a", 0, 0, 0], ["S", "4b", 0, 0, 0.5]], "relaxed_in": "r²SCAN", "starting_structure": "a calculated one from the Alexandria database"}, "ground_state": {"method": "r²SCAN", "program": "dft", "energy_above_hull_meV_per_atom": 89, "band_gap_eV": 0.0, "magnetic_order": "ferromagnetic", "kind_of_order_is_decided_in_this_method": false}, "notes_on_the_results": {"notes": ["Neither spin has a gap at the Fermi level in HSE06.", "The moments change markedly in HSE06: one on Ni is 1.44 μB, against 0.21 μB in r²SCAN.", "HSE06's run for the gap ends with other moments than the ground state's: the net moment per formula unit goes from 0.55 to 3.71 μB.", "The remaining notes are on the crystal's structure and ground state.", "The magnetic order is undecided, since the lowest states are too close to rank with confidence. DFT often gives a metal weak moments that the real one lacks, so this one's may not be real."]}, "run_times": {"this_property": ["HSE06 single point with band energies (8 atoms, 147 k-points, bands at 11 k-points, spin-polarised): 43 s on 16 vCPUs (AMD EPYC).", "PBEsol+U single point (8 atoms, 16 k-points, spin-polarised): 7 s on 4 vCPUs (Intel Xeon).", "HSE06 single point (8 atoms, 147 k-points, spin-polarised): 73 s on 16 vCPUs (AMD EPYC).", "Together these used 31 vCPU-minutes."]}}